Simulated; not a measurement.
{"series": "Capture at the levels of Be_Ga in β-Ga₂O₃", "what_changes": "the charge", "about": "These values are gathered from the members' own records, and the series may have further members that aren't given here. A pair of members is compared in the methods that have both. The methods disagree on it if two put it in opposite orders, each by more than any stated margin, and it's otherwise too close to tell if one is within that margin. Signs are counted likewise. A percentage is null where the mean size is within the margin. Agreement between methods doesn't show that they're right.", "quantities": [{"quantity": "the level above the valence band, in eV", "methods_and_checks": ["DFT, in supercells of 120 to 224 sites, with the screened hybrid HSE06, r²SCAN with 1/ε∞ of exact exchange (DD-r²SCAN), the middle-range hybrid HISS and plain r²SCAN. Each has its own band edges and its own curves, along the line between the two charges' minima. A small v is a vacancy. HSE06's levels passed their lab check, missing 55 measured ones, mostly in Si, Ge and GaN, by 0.13 eV on average (10% of the gap), while HISS's and r²SCAN's failed it. HSE06's differences within a host missed by 0.14 eV, nearly their own mean size, its only three in oxides were about 0.4 eV too shallow, and no gate oxide or silicon nitride was checked."], "members": [{"member": "(+1/0)", "note": "It lies on site 1 of Ga's 2 kinds (4 O at a mean 1.84 Å in the crystal). Its own record has further notes. It's outside the gap in r²SCAN. The search for starts, in HSE06 or r²SCAN, met a state well under its own lowest Be_Ga(+1), at this charge or another, in which the host had rearranged further or another defect had formed. That state wasn't taken as a start.", "HSE06": 0.56, "DD-r²SCAN": 1.31, "HISS": 1.12, "r²SCAN": -0.1}, {"member": "(0/-1)", "note": "It lies on site 1 of Ga's 2 kinds (4 O at a mean 1.84 Å in the crystal). Its own record has further notes.", "HSE06": 1.2, "DD-r²SCAN": 2.04, "HISS": 1.88, "r²SCAN": 0.4}], "agreement": {"margin": 0.03, "all methods": {"on_each_pair's_order": {"disagree": 0}}, "DD-r²SCAN against HSE06": {"on_each_member's_sign": {"agree": 2, "disagree": 0}, "on_each_pair's_order": {"disagree": 0}, "mean_difference": 0.795, "mean_absolute_difference_as_percent_of_the_mean_size": 90.3, "mean_absolute_difference_in_changes_between_members_as_percent_of_their_mean_size": 14.1}, "HISS against HSE06": {"on_each_member's_sign": {"agree": 2, "disagree": 0}, "on_each_pair's_order": {"disagree": 0}, "mean_difference": 0.62, "mean_absolute_difference_as_percent_of_the_mean_size": 70.5, "mean_absolute_difference_in_changes_between_members_as_percent_of_their_mean_size": 18.7}, "r²SCAN against HSE06": {"on_each_pair's_order": {"disagree": 0}, "mean_difference": -0.73, "mean_absolute_difference_as_percent_of_the_mean_size": 83.0, "mean_absolute_difference_in_changes_between_members_as_percent_of_their_mean_size": 21.9}}}, {"quantity": "the mean of the two charges' relaxation energies, in eV", "methods_and_checks": ["DFT, in supercells of 120 to 224 sites, with the screened hybrid HSE06, r²SCAN with 1/ε∞ of exact exchange (DD-r²SCAN), the middle-range hybrid HISS and plain r²SCAN. Each has its own band edges and its own curves, along the line between the two charges' minima. A small v is a vacancy. These missed their lab check: 20 in HSE06, mostly in GaN, were too large by 0.17 eV on average (53% of their mean), as an offset and not a factor, though changes within a host were good to 28%."], "members": [{"member": "(+1/0)", "note": "It lies on site 1 of Ga's 2 kinds (4 O at a mean 1.84 Å in the crystal). Its own record has further notes. HSE06's and r²SCAN's rest on an extended curve.", "HSE06": 1.19, "DD-r²SCAN": 1.43, "HISS": 1.53}, {"member": "(0/-1)", "note": "It lies on site 1 of Ga's 2 kinds (4 O at a mean 1.84 Å in the crystal). Its own record has further notes. r²SCAN's rests on an extended curve.", "HSE06": 1.37, "DD-r²SCAN": 1.65, "HISS": 1.76, "r²SCAN": 0.94}]}, {"quantity": "the classical barrier to capturing an electron, in eV, where the level is in the gap and the curves give one under 2.5", "methods_and_checks": ["DFT, in supercells of 120 to 224 sites, with the screened hybrid HSE06, r²SCAN with 1/ε∞ of exact exchange (DD-r²SCAN), the middle-range hybrid HISS and plain r²SCAN. Each has its own band edges and its own curves, along the line between the two charges' minima. A small v is a vacancy. These missed their lab check: half of 16 in HSE06 were 0.12 to 2.3 eV where the measured activation energy is under 0.09, so a high one doesn't show that the real capture is slow."], "members": [{"member": "(+1/0)", "note": "It lies on site 1 of Ga's 2 kinds (4 O at a mean 1.84 Å in the crystal). Its own record has further notes. HSE06's, DD-r²SCAN's and HISS's rest on an extended curve."}, {"member": "(0/-1)", "note": "It lies on site 1 of Ga's 2 kinds (4 O at a mean 1.84 Å in the crystal). Its own record has further notes."}]}, {"quantity": "the classical barrier to capturing a hole, in eV, where the level is in the gap and the curves give one under 2.5", "methods_and_checks": ["DFT, in supercells of 120 to 224 sites, with the screened hybrid HSE06, r²SCAN with 1/ε∞ of exact exchange (DD-r²SCAN), the middle-range hybrid HISS and plain r²SCAN. Each has its own band edges and its own curves, along the line between the two charges' minima. A small v is a vacancy. These missed their lab check: half of 16 in HSE06 were 0.12 to 2.3 eV where the measured activation energy is under 0.09, so a high one doesn't show that the real capture is slow."], "members": [{"member": "(+1/0)", "note": "It lies on site 1 of Ga's 2 kinds (4 O at a mean 1.84 Å in the crystal). Its own record has further notes. HSE06's and DD-r²SCAN's rest on an extended curve.", "HSE06": 0.08, "DD-r²SCAN": 0.0, "HISS": 0.03}, {"member": "(0/-1)", "note": "It lies on site 1 of Ga's 2 kinds (4 O at a mean 1.84 Å in the crystal). Its own record has further notes. HSE06's, DD-r²SCAN's, HISS's and r²SCAN's rest on an extended curve.", "HSE06": 0.0, "DD-r²SCAN": 0.03, "HISS": 0.01, "r²SCAN": 0.04}], "agreement": {"margin": 0.03, "all methods": {"on_each_member's_sign": {"agree": 0, "disagree": 0, "too_close_to_tell": 2}, "on_each_pair's_order": {"agree": 0, "disagree": 0}}, "DD-r²SCAN against HSE06": {"on_each_member's_sign": {"agree": 0, "disagree": 0, "too_close_to_tell": 2}, "on_each_pair's_order": {"agree": 0, "disagree": 0}, "mean_difference": -0.025, "mean_absolute_difference_as_percent_of_the_mean_size": 137.5, "mean_absolute_difference_in_changes_between_members_as_percent_of_their_mean_size": 137.5}, "HISS against HSE06": {"on_each_member's_sign": {"agree": 0, "disagree": 0, "too_close_to_tell": 2}, "on_each_pair's_order": {"agree": 0, "disagree": 0}, "mean_difference": -0.02, "mean_absolute_difference_as_percent_of_the_mean_size": 75.0, "mean_absolute_difference_in_changes_between_members_as_percent_of_their_mean_size": 75.0}}}]}